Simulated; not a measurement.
{"formula": "LaAl(PO4)2", "space_group": "P-3", "property": "elastic stiffness", "method": {"name": "r²SCAN, from the stresses under strains of about 1% with the atoms relaxed, at 0 K", "program": "dft", "known_error": "In our tests of r²SCAN on semiconductors and insulators without moments, the bulk modulus was typically 6% from the measured one (167 crystals), and the shear modulus 4%, mostly too high (57)."}, "notes": ["The constants are the independent ones, in Voigt's notation, with x along a and y in the plane of a and b.", "The first three moduli are a polycrystal's, as Hill's means of Reuss's and Voigt's bounds, and they give the sound speeds and the Debye temperature. The hydrostatic bulk modulus is a single crystal's, in the limit of zero pressure. The minimum conductivity is Cahill's estimate of what vibrations alone would carry in the same solid fully disordered, at high temperature, and isn't the crystal's.", "An elastically stable crystal can still have unstable vibrations.", "The remaining notes are on the crystal's structure and ground state.", "The gap in r²SCAN is typically 20 to 30% too narrow, by our tests."], "structure": {"cell": {"a": 4.871, "c": 6.766}, "sites": [["La", "1a", 0, 0, 0], ["Al", "1b", 0, 0, 0.5], ["P", "2d", "1/3", "2/3", 0.2596], ["O", "2d", "1/3", "2/3", 0.0325], ["O", "6g", 0.0856, 0.3329, 0.3266]], "relaxed_in": "r²SCAN", "starting_structure": "a calculated one from the Alexandria database"}, "values": {"bulk_modulus_GPa": 76.2, "shear_modulus_GPa": 66.8, "young_modulus_GPa": 155, "poisson_ratio": 0.16, "elastically_stable": true, "elastic_constants_GPa": {"C11": 145, "C12": -1.9, "C13": 61.6, "C33": 202, "C44": 75.7, "C14": 11.7, "C15": 3.5}, "density_g_per_cm3": 4.25, "hydrostatic_bulk_modulus_GPa": 70.9, "bulk_modulus_bounds_GPa": [70.9, 81.6], "shear_modulus_bounds_GPa": [63.9, 69.6], "universal_anisotropy_index": 0.6, "bulk_over_shear_modulus": 1.14, "young_moduli_along_x_y_z_GPa": [121, 121, 149], "linear_compressibilities_along_x_y_z_per_TPa": [6.6, 6.6, 0.92], "longitudinal_sound_speed_km_per_s": 6.24, "transverse_sound_speed_km_per_s": 3.96, "mean_sound_speed_km_per_s": 4.36, "debye_temperature_K": 574, "minimum_lattice_thermal_conductivity_W_per_m_K": 1.5}, "ground_state": {"method": "r²SCAN", "program": "dft", "energy_above_hull_meV_per_atom": 24, "magnetic_order": "none"}, "run_times": {"this_property": ["r²SCAN relaxation in a fixed cell for the elastic constants, 5 runs (12 atoms, 144 k-points): from 6 s (1 step) to 18 s (5 steps) on 16 vCPUs, summing to 71 s."]}}